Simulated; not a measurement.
{"formula": "Ba2Sn3S8", "space_group": "C2/m", "property": "electric field gradients and quadrupole couplings", "method": {"name": "r²SCAN+rVV10", "program": "dft", "known_error": "In our tests on 74 crystals, 83 quadrupole couplings of various elements lay typically 10% from the measured ones, and within 25% four times in five, though small ones can be far off."}, "notes": ["The gradients are for atoms at rest. Vzz is the tensor's principal value of largest size. A coupling is the size of eQVzz/h, for the isotope's tabulated quadrupole moment Q (Stone, IAEA, INDC(NDS)-0833, 2021). A site's number counts its element's sites in the structure's order.", "Spin–orbit coupling is left out, which can move the gradients at and beside Sn. In our tests it moved some heavy elements' by next to nothing, and Bi's in Bi₂Se₃ by over half.", "The remaining notes are on the crystal's structure and ground state.", "The gap in r²SCAN+rVV10 is typically 20 to 30% too narrow, by our tests."], "structure": {"cell": {"a": 14.926, "b": 7.628, "c": 6.589, "beta": 108.4}, "sites": [["Ba", "4i", 0.2679, 0, 0.8303], ["Sn", "2a", 0, 0, 0], ["Sn", "4h", 0, 0.2596, 0.5], ["S", "4i", 0.1004, 0, 0.4006], ["S", "4i", 0.386, 0, 0.5208], ["S", "8j", 0.0977, 0.2309, 0.8912]], "relaxed_in": "r²SCAN+rVV10", "starting_structure": "a calculated one from the Alexandria database"}, "values": {"sites": {"Ba": {"Vzz_1e21_V_per_m2": -12.5, "asymmetry": 0.3, "isotope": "137Ba", "quadrupole_coupling_size_MHz": 71.4, "highest_NQR_line_MHz": 36.2}, "Sn1": {"Vzz_1e21_V_per_m2": 7.62, "asymmetry": 0.09}, "Sn2": {"Vzz_1e21_V_per_m2": -3.95, "asymmetry": 0.43}, "S1": {"Vzz_1e21_V_per_m2": -5.2, "asymmetry": 0.04, "Vzz_axis": "at 54° to its shortest bond (to Sn)", "isotope": "33S", "quadrupole_coupling_size_MHz": 8.72, "highest_NQR_line_MHz": 4.36}, "S2": {"Vzz_1e21_V_per_m2": -12.9, "asymmetry": 0.61, "Vzz_axis": "at 85° to its shortest bond (to Sn)", "isotope": "33S", "quadrupole_coupling_size_MHz": 21.6, "highest_NQR_line_MHz": 11.5}, "S3": {"Vzz_1e21_V_per_m2": -11.8, "asymmetry": 0.61, "Vzz_axis": "at 84° to its shortest bond (to Sn)", "isotope": "33S", "quadrupole_coupling_size_MHz": 19.7, "highest_NQR_line_MHz": 10.4}}}, "ground_state": {"method": "r²SCAN+rVV10", "program": "dft", "energy_above_hull_meV_per_atom": 75, "magnetic_order": "none"}, "notes_on_the_results": {"notes": ["By Löwdin's projections, S1's p orbital along the axis of Vzz holds 1.65 electrons, and the two across it 1.51 each on average; S2's p orbital along the axis of Vzz holds 1.80 electrons, and the two across it 1.46 each on average; S3's p orbital along the axis of Vzz holds 1.77 electrons, and the two across it 1.46 each on average. These counts move charge from anions to cations, so they compare only between sites with like neighbours, and to about 0.03 electron. In our tests such counts followed large changes of a gradient, but not always those of about 10%."]}, "run_times": {"this_property": ["r²SCAN+rVV10 single point with electric field gradients (13 atoms, 120 k-points): 13 s on 16 vCPUs (AMD EPYC).", "r²SCAN+rVV10 single point (13 atoms, 120 k-points): 12 s on 16 vCPUs (AMD EPYC).", "Together these used 6.7 vCPU-minutes."]}}